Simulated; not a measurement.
{"step": "NH* → H* + N*", "face": "NiAl(100)", "about": "Part of a network of reactions for the thermal atomic layer deposition of NiAl on itself. The slab was cut from the crystal at rev-vdW-DF2's lattice (a = 2.881 Å), and is 8.6 Å thick, with its lowest 57% of atoms held and Al outermost. In rev-vdW-DF2 its surface energy is 26% above that of the lowest face that was tried, (110), at chemical potentials midway between those of the film's equilibria with its two neighbouring solids. In rev-vdW-DF2's tests of this slab with Cl, CO and an adatom, a finer k-mesh than the energies' moved an energy of adsorption by up to 0.02 eV (1.4%), a wider cell (where the site was the same) by 0.007 eV (0.4%), and more held layers by 0.03 eV (1.9%), where the percentages are of those energies' mean size.", "method": "Plane-wave PAW DFT in our DFT code. rev-vdW-DF2 made the structures and vibrations, from starts that learned potentials proposed, and r²SCAN+rVV10, optB88-vdW and RPBE are single points on those structures. optB88-vdW is close kin to rev-vdW-DF2, so their agreement shows little, and RPBE has no dispersion, so it binds large fragments too weakly. A star marks what is adsorbed. Each fragment is alone in its cell on a clean face, where a film that grows is crowded and rough. Energies are electronic, with no zero-point energy unless they say so. The slab is Al48Ni36, with its lowest 48 atoms held, in a cell of 1.00 nm² by 25 Å, with a dipole correction. Its k-mesh is 2×2 shifted for structures and 3×3 shifted for energies, which are extrapolated from a Gaussian smearing of 0.2 eV. Each energy had a search for lower electronic states. rev-vdW-DF2's also tested for a magnet, and the other methods have spin only where it found one. Wavenumbers are with the slab held still, so by the reduced mass the stretch of a bond to one of its atoms is too low, by up to about half where that atom is much the lighter. Reactants and products are each at their lowest found, and apart, from runs that aren't among those timed here. Atoms count as bonded within 1.22 times the sum of their covalent radii plus 0.1 Å, and hollows of different stacking aren't told apart.", "search": "The learned potential PET-MAD began 18 scans and 40 guesses with the bonds half made, and refined the lowest, which it also tried at 24 other places. Another learned potential climbed from 32 copies of the lowest tops. DFT tried 2 of the lowest paths, and a lower one may exist. Moves between sites and conformers are taken to be faster than the step. One calculator jumped between all these structures, which is the likely cause of any warning on its trajectory's energy.", "known_errors": ["Against 15 barriers of small molecules on Ru, Rh, Ir and NiAl, derived from measurements (three are those of functionals that match molecular beams, one of them RPBE), the mean absolute error was 0.41 eV (46% of the mean size) in rev-vdW-DF2, 0.50 (55%) in r²SCAN+rVV10, 0.35 (39%) in optB88-vdW and 0.16 (18%) in RPBE. On average rev-vdW-DF2 put the 7 from the gas 0.56 eV (77%) too low, the 5 splittings on the surface 0.29 eV (31%) too low and the 3 recombinations 0.28 eV (22%) too high. In rev-vdW-DF2, 29 differences between them of over 0.2 eV (0.87 on average) were 58% off, and 86% had the right sign. So rev-vdW-DF2 missed our pass mark (0.2 eV and 25%, with differences under 50% off and 85% right in sign). RPBE met it. Trends between faces are barely tested. No measured case had a halogen, a precursor or a large ligand, or was on Mo or a silicide.", "A random 162 steps were searched again on PET-MAD alone, about three times as hard and from another seed. In rev-vdW-DF2 its top was over 0.1 eV lower (about 14% of a typical barrier) in 24, and that much higher in 11. Only 10 of the lower ones were converged saddles that lead to the products, and those were at most 0.5 eV lower.", "As a test of the program alone, VASP made r²SCAN+rVV10 single points on the same structures for 1099 steps of smaller fragments without spin. Its barriers differed from our DFT code's by a mean 0.004 eV (0.6% of their mean size), and by at most 0.03."], "outcome": "The top is a saddle that was converged on DFT's forces, with a negative curvature along its mode. DFT relaxations from its two sides gave the structures before and after it. Those could stop at 0.05 eV/Å, so either may be a shelf and no true minimum.", "top_above_the_reactants_eV": {"rev-vdW-DF2": 1.59, "r²SCAN+rVV10": 1.67, "optB88-vdW": 1.66, "RPBE": 1.73, "range": "0.14 eV, 8% of their mean size (0.08 eV without RPBE)"}, "reaction_energy_eV": {"rev-vdW-DF2": -0.27, "r²SCAN+rVV10": -0.38, "optB88-vdW": -0.27, "RPBE": -0.13, "range": "0.25 eV, 95% of their mean size (0.11 eV without RPBE)", "signs": "agree"}, "rates": {"about": "By transition-state theory, at kT/h over the highest in free energy of the top and the two sides, with no tunnelling, diffusion or count of equivalent paths. Where two fragments meet, a constant is per site, and is to be multiplied by both coverages. The adsorbate's atoms vibrate harmonically on a rigid slab, with imaginary modes and those under 50 cm⁻¹ raised to that, which understates the entropy of what is loosely bound.", "°C": [200, 300, 400], "forward": {"rev-vdW-DF2_zero_point_change_to_the_top_eV": -0.2, "rev-vdW-DF2_prefactor_over_the_top_at_300_°C_per_s": "1.3e+13", "log10_rate_constant_per_s": {"rev-vdW-DF2": [-1.8, 0.9, 2.8], "r²SCAN+rVV10": [-2.6, 0.2, 2.2], "optB88-vdW": [-2.6, 0.3, 2.2], "RPBE": [-3.2, -0.3, 1.8], "range": [1.4, 1.2, 1.0], "range_without_RPBE": [0.8, 0.7, 0.6]}}, "backward": {"rev-vdW-DF2_zero_point_change_to_the_top_eV": -0.06, "rev-vdW-DF2_prefactor_over_the_top_at_300_°C_per_s": "9.0e+12", "log10_rate_constant_per_s": {"rev-vdW-DF2": [-6.2, -2.9, -0.5], "r²SCAN+rVV10": [-8.3, -4.5, -1.9], "optB88-vdW": [-7.0, -3.5, -1.0], "RPBE": [-6.2, -2.8, -0.4], "range": [2.1, 1.7, 1.5], "range_without_RPBE": [2.1, 1.6, 1.4]}}}, "in_rev-vdW-DF2": {"apart": {"NH*": "N to 3 Al", "H*": "H to 1 Al", "N*": "N to 4 Al and 1 Ni"}, "along_the_path": {"before": {"eV_against_the_top_on_the_structures_mesh": -1.57, "parting_N1–H2_Å": 1.03, "bonded": "N to 3 Al"}, "top": {"eV_against_the_top_on_the_structures_mesh": 0.0, "parting_N1–H2_Å": 1.42, "bonded": "N to 3 Al and 1 Ni; H to 1 Al"}, "after": {"eV_against_the_top_on_the_structures_mesh": -1.5, "parting_N1–H2_Å": 2.9, "bonded": "N to 4 Al and 1 Ni; H to 1 Al"}}, "at_the_top": {"bonds_to_the_slab_Å": {"N1–Al(s)": [1.93, 2.0, 2.01], "N1–Ni(s)": [2.25], "H2–Al(s)": [1.82]}, "bader_charge_e": -2.18, "bader_charges_e": {"N1": -1.94, "H2": -0.24}, "work_function_eV": {"clean": 4.22, "with_it": 4.25}, "d_band_centre_of_the_bonded_atoms_when_clean_eV": -1.98, "largest_move_of_a_slab_atom_Å": 0.26, "wavenumbers_cm-1": "1582i 316 355 399 558 1157", "structure_Å": "N1 0.00 0.00 0.66; H2 1.24 0.20 1.32; Ni(s) 0.43 0.06 -1.55; Al(s) -1.77 -0.36 -0.02; Al(s) -0.05 1.87 -0.03; Al(s) 0.68 -1.77 -0.02; Al(s) 2.58 0.48 0.12"}}, "run_times": ["a search for a fragment's poses with the learned potential PET-MAD (86 atoms): 114 s on 16 vCPUs (AMD EPYC).", "a search for a step's saddles with the learned potential PET-MAD (86 atoms): 582 s on 16 vCPUs (AMD EPYC).", "rev-vdW-DF2 search for a saddle and its ends in our DFT code, with the learned potential PET-MAD choosing the steps (86 atoms): 965 s on 16 vCPUs (Intel Xeon).", "rev-vdW-DF2 relaxation of a slab in our DFT code (84 atoms): 53 s on 16 vCPUs (Intel Xeon).", "rev-vdW-DF2 single point on a slab in our DFT code, with a search for lower electronic states, 3 runs (84 to 86 atoms): 25 to 516 s each on 16 vCPUs (AMD EPYC, Intel Xeon).", "r²SCAN+rVV10 single point on a slab in our DFT code, with a search for lower electronic states, 2 runs (84 to 86 atoms): 114 to 214 s each on 16 vCPUs (AMD EPYC, Intel Xeon).", "optB88-vdW single point on a slab in our DFT code, with a search for lower electronic states, 2 runs (84 to 86 atoms): 36 to 37 s each on 16 vCPUs (AMD EPYC).", "RPBE single point on a slab in our DFT code, with a search for lower electronic states, 2 runs (84 to 86 atoms): 57 to 58 s each on 16 vCPUs (Intel Xeon).", "searches for saddles and their ends with a learned potential, and not DFT (86 atoms): 6 s on one shared H100.", "rev-vdW-DF2 force constants of an adsorbate by finite differences in our DFT code (86 atoms): 209 s on 16 vCPUs (AMD EPYC)."]}